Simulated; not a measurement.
{"series": "Ions by the loss of X from MgX, in the gas", "what_changes": "the ligand X", "about": "These values are gathered from the members' own records, and the series may have further members that aren't given here. A pair of members is compared in the methods that have both. The methods disagree on it if two put it in opposite orders, each by more than any stated margin, and it's otherwise too close to tell if one is within that margin. Signs are counted likewise. A percentage is null where the mean size is within the margin. Agreement between methods doesn't show that they're right.", "quantities": [{"quantity": "the threshold at 0 K of dissociative attachment, with the electron on what is lost, in eV", "methods_and_checks": ["A threshold is the least energy that an electron has to bring for the parts at rest, with no barrier or resonance calculated, and a negative one means that the step gives out energy. Single points in PySCF, in a triple-zeta basis with diffuse functions (quadruple zeta for CCSD(T)), on ωB97X-D3(BJ) structures, with a shared spin–orbit shift and, unless the value is vertical, zero-point energy. A member may never have been made. Each ion has the lowest form that any start reached. Other isomers weren't searched for, and may lie lower. Thresholds of attachment aren't checked against measurements."], "members": [{"member": "e⁻ + MgCp → Mg + Cp⁻ (X = Cp)", "ωB97M-V": -0.07, "PBE0-D3(BJ)": 0.27, "r²SCAN-D4": 0.44, "B2GP-PLYP-D3(BJ)": 0.16, "CCSD(T)": 0.18}, {"member": "e⁻ + Mg(EtCp) → Mg + EtCp⁻ (X = EtCp, ethylcyclopentadienyl)", "ωB97M-V": -0.06, "PBE0-D3(BJ)": 0.27, "r²SCAN-D4": 0.43, "B2GP-PLYP-D3(BJ)": 0.17, "CCSD(T)": 0.18}, {"member": "e⁻ + Mg(allyl) → Mg + allyl⁻ (X = allyl, allyl)", "ωB97M-V": -0.11, "PBE0-D3(BJ)": 0.24, "r²SCAN-D4": 0.43, "B2GP-PLYP-D3(BJ)": 0.12, "CCSD(T)": 0.1}, {"member": "e⁻ + MgH → Mg + H⁻ (X = H)", "ωB97M-V": 0.39, "PBE0-D3(BJ)": 0.73, "r²SCAN-D4": 0.85, "B2GP-PLYP-D3(BJ)": 0.72, "CCSD(T)": 0.54}, {"member": "e⁻ + MgMe → Mg + CH3⁻ (X = Me)", "ωB97M-V": 0.87, "PBE0-D3(BJ)": 1.19, "r²SCAN-D4": 1.28, "B2GP-PLYP-D3(BJ)": 1.08, "CCSD(T)": 0.96}, {"member": "e⁻ + MgF → Mg + F⁻ (X = F)", "ωB97M-V": 0.92, "PBE0-D3(BJ)": 1.19, "r²SCAN-D4": 1.43, "B2GP-PLYP-D3(BJ)": 1.14, "CCSD(T)": 1.16}, {"member": "e⁻ + MgCl → Mg + Cl⁻ (X = Cl)", "ωB97M-V": -0.53, "PBE0-D3(BJ)": -0.22, "r²SCAN-D4": -0.04, "B2GP-PLYP-D3(BJ)": -0.27, "CCSD(T)": -0.33}, {"member": "e⁻ + MgBr → Mg + Br⁻ (X = Br)", "ωB97M-V": -0.84, "PBE0-D3(BJ)": -0.53, "r²SCAN-D4": -0.36, "B2GP-PLYP-D3(BJ)": -0.57, "CCSD(T)": -0.67}, {"member": "e⁻ + MgI → Mg + I⁻ (X = I)", "ωB97M-V": -1.25, "PBE0-D3(BJ)": -0.91, "r²SCAN-D4": -0.78, "B2GP-PLYP-D3(BJ)": -0.93, "CCSD(T)": -1.09}, {"member": "e⁻ + Mg(NH2) → Mg + NH2⁻ (X = NH2, amido)", "ωB97M-V": 1.06, "PBE0-D3(BJ)": 1.37, "r²SCAN-D4": 1.52, "B2GP-PLYP-D3(BJ)": 1.29, "CCSD(T)": 1.21}, {"member": "e⁻ + Mg(NMe2) → Mg + NMe2⁻ (X = NMe2, dimethylamido)", "ωB97M-V": 0.56, "PBE0-D3(BJ)": 0.84, "r²SCAN-D4": 0.93, "B2GP-PLYP-D3(BJ)": 0.85, "CCSD(T)": 0.8}, {"member": "e⁻ + Mg(OH) → Mg + OH⁻ (X = OH, hydroxo)", "ωB97M-V": 1.14, "PBE0-D3(BJ)": 1.43, "r²SCAN-D4": 1.63, "B2GP-PLYP-D3(BJ)": 1.36, "CCSD(T)": 1.33}, {"member": "e⁻ + Mg(OMe) → Mg + OCH3⁻ (X = OMe, methoxo)", "ωB97M-V": 0.76, "PBE0-D3(BJ)": 1.01, "r²SCAN-D4": 1.18, "B2GP-PLYP-D3(BJ)": 1.05, "CCSD(T)": 1.02}, {"member": "e⁻ + Mg(OEt) → Mg + OEt⁻ (X = OEt, ethoxo)", "ωB97M-V": 0.65, "PBE0-D3(BJ)": 0.91, "r²SCAN-D4": 1.06, "B2GP-PLYP-D3(BJ)": 0.94, "CCSD(T)": 0.91}, {"member": "e⁻ + Mg(SH) → Mg + SH⁻ (X = SH, sulfanyl)", "ωB97M-V": -0.44, "PBE0-D3(BJ)": -0.1, "r²SCAN-D4": 0.03, "B2GP-PLYP-D3(BJ)": -0.17, "CCSD(T)": -0.28}, {"member": "e⁻ + Mg(O2CH) → Mg + O2CH⁻ (X = O2CH, formato)", "ωB97M-V": 0.03, "PBE0-D3(BJ)": 0.29, "r²SCAN-D4": 0.5, "B2GP-PLYP-D3(BJ)": 0.27, "CCSD(T)": 0.27}, {"member": "e⁻ + Mg(OAc) → Mg + OAc⁻ (X = OAc, acetato)", "ωB97M-V": 0.23, "PBE0-D3(BJ)": 0.51, "r²SCAN-D4": 0.71, "B2GP-PLYP-D3(BJ)": 0.47, "CCSD(T)": 0.46}, {"member": "e⁻ + Mg(thd) → Mg + thd⁻ (X = thd, 2,2,6,6-tetramethyl-3,5-heptanedionato)", "ωB97M-V": 0.36, "PBE0-D3(BJ)": 0.66, "r²SCAN-D4": 0.83, "B2GP-PLYP-D3(BJ)": 0.67}, {"member": "e⁻ + Mg(iPr-amd) → Mg + iPr-amd⁻ (X = iPr-amd, N,N'-diisopropylacetamidinato)", "ωB97M-V": 0.38, "PBE0-D3(BJ)": 0.75, "r²SCAN-D4": 0.85, "B2GP-PLYP-D3(BJ)": 0.69}], "agreement": {"margin": 0.05, "all methods": {"on_each_member's_sign": {"agree": 13, "disagree": 3, "too_close_to_tell": 3}, "on_each_pair's_order": {"agree": 157, "disagree": 1, "too_close_to_tell": 13}}, "PBE0-D3(BJ) against ωB97M-V": {"on_each_member's_sign": {"agree": 15, "disagree": 3, "too_close_to_tell": 1}, "on_each_pair's_order": {"agree": 161, "disagree": 0, "too_close_to_tell": 10}, "mean_difference": 0.308, "mean_absolute_difference_as_percent_of_the_mean_size": 54.9, "mean_absolute_difference_in_changes_between_members_as_percent_of_their_mean_size": 5.4}, "r²SCAN-D4 against ωB97M-V": {"on_each_member's_sign": {"agree": 13, "disagree": 3, "too_close_to_tell": 3}, "on_each_pair's_order": {"agree": 164, "disagree": 0, "too_close_to_tell": 7}, "mean_difference": 0.467, "mean_absolute_difference_as_percent_of_the_mean_size": 83.3, "mean_absolute_difference_in_changes_between_members_as_percent_of_their_mean_size": 5.8}, "B2GP-PLYP-D3(BJ) against ωB97M-V": {"on_each_member's_sign": {"agree": 15, "disagree": 3, "too_close_to_tell": 1}, "on_each_pair's_order": {"agree": 163, "disagree": 0, "too_close_to_tell": 8}, "mean_difference": 0.263, "mean_absolute_difference_as_percent_of_the_mean_size": 46.9, "mean_absolute_difference_in_changes_between_members_as_percent_of_their_mean_size": 5.9}, "CCSD(T) against ωB97M-V": {"on_each_member's_sign": {"agree": 13, "disagree": 3, "too_close_to_tell": 1}, "on_each_pair's_order": {"agree": 128, "disagree": 1, "too_close_to_tell": 7}, "mean_difference": 0.202, "mean_absolute_difference_as_percent_of_the_mean_size": 34.7, "mean_absolute_difference_in_changes_between_members_as_percent_of_their_mean_size": 6.9}}}, {"quantity": "the threshold at 0 K of dissociative ionisation, in eV", "methods_and_checks": ["A threshold is the least energy that an electron has to bring for the parts at rest, with no barrier or resonance calculated, and a negative one means that the step gives out energy. Single points in PySCF, in a triple-zeta basis with diffuse functions (quadruple zeta for CCSD(T)), on ωB97X-D3(BJ) structures, with a shared spin–orbit shift and, unless the value is vertical, zero-point energy. A member may never have been made. Each ion has the lowest form that any start reached. Other isomers weren't searched for, and may lie lower. The check that follows covers only the members that are marked as within it. On 16 measured thresholds of dissociative ionisation (of halomethanes, three hydrides and three carbonyls), ωB97M-V is off by a mean of 0.25 eV (2.1%), which passes the limit of 3% that was set beforehand, as do its trends."], "members": [{"member": "e⁻ + MgCp → Mg⁺ + Cp + 2 e⁻ (X = Cp)", "ωB97M-V": 9.41, "PBE0-D3(BJ)": 9.57, "r²SCAN-D4": 9.51, "B2GP-PLYP-D3(BJ)": 9.54, "CCSD(T)": 9.61}, {"member": "e⁻ + Mg(EtCp) → Mg⁺ + EtCp + 2 e⁻ (X = EtCp, ethylcyclopentadienyl)", "ωB97M-V": 9.29, "PBE0-D3(BJ)": 9.45, "r²SCAN-D4": 9.38, "B2GP-PLYP-D3(BJ)": 9.44, "CCSD(T)": 9.53}, {"member": "e⁻ + Mg(allyl) → Mg⁺ + allyl + 2 e⁻ (X = allyl, allyl)", "ωB97M-V": 8.07, "PBE0-D3(BJ)": 8.21, "r²SCAN-D4": 8.15, "B2GP-PLYP-D3(BJ)": 8.13, "CCSD(T)": 8.2}, {"member": "e⁻ + MgH → Mg⁺ + H + 2 e⁻ (X = H)", "ωB97M-V": 8.85, "PBE0-D3(BJ)": 8.88, "r²SCAN-D4": 8.9, "B2GP-PLYP-D3(BJ)": 8.77, "CCSD(T)": 8.88}, {"member": "e⁻ + MgMe → Mg⁺ + CH3 + 2 e⁻ (X = Me)", "ωB97M-V": 8.61, "PBE0-D3(BJ)": 8.69, "r²SCAN-D4": 8.52, "B2GP-PLYP-D3(BJ)": 8.57, "CCSD(T)": 8.64}, {"member": "e⁻ + MgF → Mg⁺ + F + 2 e⁻ (X = F)", "ωB97M-V": 11.95, "PBE0-D3(BJ)": 11.98, "r²SCAN-D4": 12.09, "B2GP-PLYP-D3(BJ)": 12.04, "CCSD(T)": 12.13}, {"member": "e⁻ + MgCl → Mg⁺ + Cl + 2 e⁻ (X = Cl)", "ωB97M-V": 10.75, "PBE0-D3(BJ)": 10.87, "r²SCAN-D4": 10.91, "B2GP-PLYP-D3(BJ)": 10.78, "CCSD(T)": 10.82}, {"member": "e⁻ + MgBr → Mg⁺ + Br + 2 e⁻ (X = Br)", "ωB97M-V": 10.09, "PBE0-D3(BJ)": 10.3, "r²SCAN-D4": 10.34, "B2GP-PLYP-D3(BJ)": 10.21, "CCSD(T)": 10.21}, {"member": "e⁻ + MgI → Mg⁺ + I + 2 e⁻ (X = I)", "ωB97M-V": 9.37, "PBE0-D3(BJ)": 9.62, "r²SCAN-D4": 9.6, "B2GP-PLYP-D3(BJ)": 9.53, "CCSD(T)": 9.47}, {"member": "e⁻ + Mg(NH2) → Mg⁺ + NH2 + 2 e⁻ (X = NH2, amido)", "ωB97M-V": 9.42, "PBE0-D3(BJ)": 9.48, "r²SCAN-D4": 9.43, "B2GP-PLYP-D3(BJ)": 9.48, "CCSD(T)": 9.55}, {"member": "e⁻ + Mg(NMe2) → Mg⁺ + NMe2 + 2 e⁻ (X = NMe2, dimethylamido)", "ωB97M-V": 8.72, "PBE0-D3(BJ)": 8.8, "r²SCAN-D4": 8.71, "B2GP-PLYP-D3(BJ)": 8.85, "CCSD(T)": 8.93}, {"member": "e⁻ + Mg(OH) → Mg⁺ + OH + 2 e⁻ (X = OH, hydroxo)", "ωB97M-V": 10.54, "PBE0-D3(BJ)": 10.58, "r²SCAN-D4": 10.62, "B2GP-PLYP-D3(BJ)": 10.64, "CCSD(T)": 10.74}, {"member": "e⁻ + Mg(OMe) → Mg⁺ + OCH3 + 2 e⁻ (X = OMe, methoxo)", "ωB97M-V": 9.92, "PBE0-D3(BJ)": 9.95, "r²SCAN-D4": 9.95, "B2GP-PLYP-D3(BJ)": 10.09, "CCSD(T)": 10.18}, {"member": "e⁻ + Mg(OEt) → Mg⁺ + OEt + 2 e⁻ (X = OEt, ethoxo)", "note": "OEt keeps 1 imaginary mode, of up to 64i cm⁻¹, which pushing the atoms that way didn't remove.", "ωB97M-V": 9.89, "PBE0-D3(BJ)": 9.93, "r²SCAN-D4": 9.93, "B2GP-PLYP-D3(BJ)": 10.08, "CCSD(T)": 10.19}, {"member": "e⁻ + Mg(SH) → Mg⁺ + SH + 2 e⁻ (X = SH, sulfanyl)", "ωB97M-V": 9.52, "PBE0-D3(BJ)": 9.66, "r²SCAN-D4": 9.62, "B2GP-PLYP-D3(BJ)": 9.55, "CCSD(T)": 9.59}, {"member": "e⁻ + Mg(O2CH) → Mg⁺ + O2CH + 2 e⁻ (X = O2CH, formato)", "ωB97M-V": 11.22, "PBE0-D3(BJ)": 11.19, "r²SCAN-D4": 11.08, "B2GP-PLYP-D3(BJ)": 11.42, "CCSD(T)": 11.46}, {"member": "e⁻ + Mg(OAc) → Mg⁺ + OAc + 2 e⁻ (X = OAc, acetato)", "ωB97M-V": 11.15, "PBE0-D3(BJ)": 11.09, "r²SCAN-D4": 10.95, "B2GP-PLYP-D3(BJ)": 11.18, "CCSD(T)": 11.33}, {"member": "e⁻ + Mg(thd) → Mg⁺ + thd + 2 e⁻ (X = thd, 2,2,6,6-tetramethyl-3,5-heptanedionato)", "ωB97M-V": 10.86, "PBE0-D3(BJ)": 11.0, "r²SCAN-D4": 11.01, "B2GP-PLYP-D3(BJ)": 11.1}, {"member": "e⁻ + Mg(iPr-amd) → Mg⁺ + iPr-amd + 2 e⁻ (X = iPr-amd, N,N'-diisopropylacetamidinato)", "ωB97M-V": 9.97, "PBE0-D3(BJ)": 10.1, "r²SCAN-D4": 10.02, "B2GP-PLYP-D3(BJ)": 10.22}], "agreement": {"margin": 0.05, "all methods": {"on_each_member's_sign": {"agree": 19, "disagree": 0}, "on_each_pair's_order": {"agree": 155, "disagree": 5, "too_close_to_tell": 11}}, "PBE0-D3(BJ) against ωB97M-V": {"on_each_member's_sign": {"agree": 19, "disagree": 0}, "on_each_pair's_order": {"agree": 164, "disagree": 0, "too_close_to_tell": 7}, "mean_difference": 0.0921, "mean_absolute_difference_as_percent_of_the_mean_size": 1.0, "mean_absolute_difference_in_changes_between_members_as_percent_of_their_mean_size": 7.8}, "r²SCAN-D4 against ωB97M-V": {"on_each_member's_sign": {"agree": 19, "disagree": 0}, "on_each_pair's_order": {"agree": 162, "disagree": 1, "too_close_to_tell": 8}, "mean_difference": 0.0589, "mean_absolute_difference_as_percent_of_the_mean_size": 1.1, "mean_absolute_difference_in_changes_between_members_as_percent_of_their_mean_size": 10.9}, "B2GP-PLYP-D3(BJ) against ωB97M-V": {"on_each_member's_sign": {"agree": 19, "disagree": 0}, "on_each_pair's_order": {"agree": 161, "disagree": 1, "too_close_to_tell": 9}, "mean_difference": 0.106, "mean_absolute_difference_as_percent_of_the_mean_size": 1.2, "mean_absolute_difference_in_changes_between_members_as_percent_of_their_mean_size": 8.8}, "CCSD(T) against ωB97M-V": {"on_each_member's_sign": {"agree": 17, "disagree": 0}, "on_each_pair's_order": {"agree": 125, "disagree": 1, "too_close_to_tell": 10}, "mean_difference": 0.158, "mean_absolute_difference_as_percent_of_the_mean_size": 1.6, "mean_absolute_difference_in_changes_between_members_as_percent_of_their_mean_size": 7.9}}}]}